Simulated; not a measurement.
{"formula": "KMo3O9", "space_group": "C2/m", "property": "the gap and the moments in a hybrid functional", "method": {"name": "a hybrid functional, starting from the crystal as relaxed in r²SCAN+U (U = 2.7 eV on Mo)", "program": "dft", "settings": {"hybrid": "r2SCANh"}, "run_in": "r²SCANh", "as_run": ["The DFT code calculated the crystal as relaxed in r²SCAN+U, with no atom moved and in its magnetic order, in r²SCANh, which has 10% exact exchange at every range, with the rest of exchange and correlation from r²SCAN."], "in_general": "Bands and any moments are made self-consistent in the hybrid from the ground state's magnetic order, with atoms held and without spin–orbit coupling. The less a crystal screens, the more exact exchange it needs. In our tests against 125 nonmagnetic solids' measured gaps, HSE06 was mostly nearer where PBE0 gave under 5 eV, which averaged 0.5 too wide. PBE0 was nearer above. Beyond 6.5 eV both fell short. The DFT code gives the levels and the moments, and our own scripts find the band edges among them.", "caveats": ["Those differ slightly, which adds to the error of any difference between the runs, and can by itself fail a check."]}, "notes": ["The DFT code calculated the crystal as relaxed in r²SCAN+U, with no atom moved and in its magnetic order, in r²SCANh, which has 10% exact exchange at every range, with the rest of exchange and correlation from r²SCAN."], "values": {"band_gap_by_r²SCANh_in_eV": 1.09}, "structure": {"cell": {"a": 14.634, "b": 7.666, "c": 6.409, "beta": 92.4}, "sites": [["K", "4i", 0.1909, 0, 0.8391], ["Mo", "4i", 0.3768, 0, 0.3616], ["Mo", "8j", 0.0604, 0.2399, 0.2665], ["O", "4g", 0, 0.2442, 0], ["O", "4i", 0.0374, 0, 0.2942], ["O", "4i", 0.2763, 0, 0.4856], ["O", "4i", 0.3481, 0, 0.102], ["O", "4i", 0.4609, 0, 0.6943], ["O", "8j", 0.0826, 0.2634, 0.5861], ["O", "8j", 0.1702, 0.2348, 0.1993]], "relaxed_in": "r²SCAN+U (U = 2.7 eV on Mo)", "starting_structure": "a measured one from the Crystallography Open Database"}, "notes_on_the_results": {"notes": ["Band gap (r²SCANh): 1.09 eV, direct, at the zone-boundary point k = (0.5, 0.5, 0). The conduction bands are as low at the zone-boundary point k = (0.5, 0.5, −0.5), to within 0.01 eV. The moments change markedly in r²SCANh: one on Mo is 0.06 μB, against r²SCAN+U's 0.18 μB. r²SCAN+U's own gap is 0.84 eV, and its least direct gap is 0.86 eV. Here k is in the reciprocal axes of the conventional cell.", "Moments in r²SCANh: Mo2 0.06 (0.18 before) μB, with a net moment of 0.00 μB per formula unit."]}, "run_times": {"this_calculation": ["r²SCANh single point (26 atoms, 30 k-points, spin-polarised): 2.4 min on 16 vCPUs (AMD EPYC).", "r²SCANh single point with band energies (26 atoms, 30 k-points, bands at 5 k-points, spin-polarised): 3.1 min on 16 vCPUs (AMD EPYC).", "PBEsol+U single point (26 atoms, 9 k-points, spin-polarised): 10 s on 4 vCPUs (AMD EPYC).", "r²SCANh single point (26 atoms, 30 k-points, spin-polarised): 6.0 min on 16 vCPUs (AMD EPYC).", "Together these used 3.1 vCPU-hours."]}}